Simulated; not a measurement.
{"material": "amorphous In₇₁Ga₁₆Zn₁₃ oxide", "nominal_atomic_percent": {"Ga": 6.57, "In": 29.16, "O": 58.93, "Zn": 5.34}, "how_its_cells_were_made": "The learned potential PET-MAD-S 1.6 cooled 6 melts of about 101 atoms (starting temperature 2900 to 3400 K) at 65 to 75 K/ps, with its pressure corrected to DFT's, to 45% of their starting temperature, and then to 300 K in a few ps. VASP, in r²SCAN+rVV10 without spin, then relaxed each glass's atoms and volume at 0 K. Springs kept the hot anions from pairing. So fast a quench leaves more disorder than a real glass has, and the composition may really crystallise or unmix.", "cell": "Number 6 of 6. One cell's values scatter about the glass's.", "atoms_in_the_cell": {"Ga": 7, "In": 29, "O": 59, "Zn": 5}, "structure": {"method": "A learned potential's quench, last relaxed in r²SCAN+rVV10 by our DFT code.", "cubic_cell_side_angstrom": 10.856, "positions_angstrom": {"Ga": [[1.32, 7.46, 4.23], [5.47, 4.31, 2.66], [2.92, 1.94, 2.24], [0.56, 6.72, 7.33], [6.21, 0.16, 5.05], [5.61, 6.26, 0.19], [1.5, 1.4, 10.22]], "In": [[0.94, 10.32, 2.24], [8.65, 8.29, 5.68], [4.71, 1.75, 9.89], [10.64, 5.49, 10.22], [7.71, 3.53, 10.02], [10.36, 4.92, 5.1], [10.11, 2.61, 2.03], [3.53, 0.42, 7.31], [3.79, 6.34, 5.0], [9.85, 7.71, 2.5], [7.95, 0.03, 7.82], [8.28, 5.19, 1.85], [8.92, 10.51, 3.2], [8.16, 7.79, 10.09], [2.6, 7.14, 1.42], [9.99, 2.65, 8.03], [0.58, 9.86, 5.89], [8.01, 5.62, 7.47], [5.68, 8.11, 7.05], [2.07, 3.7, 7.72], [4.46, 9.3, 10.61], [4.11, 2.59, 4.82], [3.07, 4.49, 10.78], [8.1, 2.61, 4.79], [6.13, 8.21, 2.72], [6.28, 1.32, 1.79], [0.71, 8.96, 9.41], [3.81, 9.71, 3.76], [9.3, 0.24, 10.81]], "O": [[4.36, 9.11, 8.38], [0.25, 0.02, 9.71], [7.09, 6.93, 5.93], [4.96, 4.65, 4.48], [4.3, 0.21, 5.34], [9.27, 6.8, 0.74], [2.47, 8.38, 10.44], [8.09, 8.56, 3.47], [2.97, 0.61, 9.36], [6.27, 8.0, 0.46], [1.43, 5.57, 8.51], [4.14, 8.5, 1.87], [1.46, 8.35, 7.55], [9.58, 9.72, 6.89], [10.25, 7.37, 9.23], [6.57, 4.16, 8.16], [4.21, 6.45, 7.04], [7.17, 5.38, 10.85], [9.74, 6.5, 6.59], [9.28, 4.54, 8.82], [0.02, 0.19, 3.97], [3.53, 2.64, 6.76], [4.22, 6.28, 9.83], [9.86, 9.67, 1.47], [6.09, 2.11, 5.33], [2.87, 0.1, 2.33], [2.23, 2.58, 3.81], [0.35, 3.42, 6.43], [2.22, 8.95, 4.85], [9.77, 5.75, 3.28], [9.52, 3.95, 0.63], [8.69, 1.73, 9.5], [8.24, 4.51, 5.58], [10.49, 8.27, 4.58], [5.64, 0.98, 8.12], [0.85, 2.83, 9.24], [2.82, 2.45, 0.49], [2.56, 6.34, 3.37], [4.48, 5.23, 1.36], [8.01, 0.56, 4.68], [8.17, 9.81, 9.63], [3.81, 3.65, 9.09], [4.97, 8.07, 4.61], [8.44, 1.16, 1.72], [0.51, 1.28, 1.1], [8.37, 1.93, 6.92], [5.29, 0.18, 0.33], [5.92, 10.48, 3.2], [1.05, 8.21, 2.34], [6.58, 6.1, 2.8], [4.68, 2.5, 2.69], [1.52, 0.7, 6.53], [7.21, 3.51, 2.83], [6.82, 9.76, 6.37], [6.1, 2.76, 0.22], [10.1, 2.95, 4.03], [6.98, 7.14, 8.54], [1.33, 6.12, 5.64], [1.46, 5.54, 0.62]], "Zn": [[3.13, 7.48, 8.54], [6.86, 5.54, 4.65], [0.82, 1.89, 5.02], [4.91, 5.11, 8.32], [6.32, 2.53, 7.21]]}}, "density": {"method": "The volume that VASP's r²SCAN+rVV10 gave after the learned potential's quench.", "known_error": "It was 4% from the measured density (root mean square) in 45 oxide glasses and dense films.", "g_per_cm3": 6.6}, "thermal_conductivity": {"method": "Calculated by the harmonic theory of Allen and Feldman, in r²SCAN+rVV10 without spin, by our plane-wave PAW DFT code. That relaxed the cell's atoms again at its volume, to 0.003 eV/Å, and found its force constants by perturbation theory, at 500 eV and Γ. They were interpolated to 4×4×4 wavevectors, with the long-ranged forces of the Born charges. A mode's diffusivity sums its couplings to the others by the heat flux, and we gave that sum's delta function a Gaussian's standard deviation of 1 meV, which is four spacings of the lower half of the modes. The modes have Bose–Einstein statistics, and the structure is frozen at every temperature. Anharmonicity, the long free paths of sound waves, any electrons' heat and a film's interfaces are left out.", "known_error": "It usually reads low, and it failed its check on films. For about 55 bulk oxide glasses at room temperature, it gave a median 0.8 of the measured value, and 0.65 to 1.1 for eight in ten. About a quarter of those were measured as diffusivities, which we multiplied by our own heat capacities. For 19 oxide and nitride films the median was 0.8 too, but that range was 0.5 to 1.6, and it predicted the changes between one laboratory's films no better than assuming none. In–Zn and In–Ga–Zn oxides read 0.45 to 0.75, and no oxide of Hf or Zr could be checked. Other temperatures are nearly unchecked, and the cold values can be much lower still, as Si₃N₄'s was at 100 K.", "cautions": ["Some of these results are doubtful; see the notes after them."], "at_300_k_w_per_m_k": 0.774, "along_x_y_and_z_at_300_k_w_per_m_k": [0.771, 0.752, 0.801], "by_temperature_w_per_m_k": {"100 K": 0.438, "150 K": 0.574, "200 K": 0.667, "250 K": 0.731, "300 K": 0.774, "400 K": 0.827, "500 K": 0.855, "600 K": 0.871}, "notes_on_the_results": {"cautions": ["In this cell, the Bragg reflections are near or over our limit for a glass, so there may be some crystalline order."]}}, "dielectric_response": {"method": "Perturbation theory in r²SCAN+rVV10 by our DFT code, on a shifted 2×2×2 mesh, with the ions' part from the harmonic modes at Γ. One soft mode can dominate that part in a cell.", "known_error": "These weren't themselves checked against measurements. In 356 oxide cells both constants were a median 2% above those of a method in VASP, whose static constant erred by about 25% against measured oxides. That one was 1.6 to 1.8 times too high for five of nine films with much La or Zr, and only 0.4 to 0.6 of the four highest measured constants, those of Nb₂O₅, SrTa₂O₆, LaLuO₃ and a bismuth borate.", "electronic_dielectric_constant": 4.42, "static_dielectric_constant": 16.6, "mean_born_charges_e": {"Ga": 2.95, "In": 3.26, "O": -2.14, "Zn": 2.19}}, "run_times": ["r²SCAN+rVV10 relaxation, perturbation theory with a field and Allen–Feldman sums in our DFT code (100 atoms): 734 s on 16 vCPUs (AMD EPYC)."]}